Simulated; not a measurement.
{"series": "Responses to fields and strains: Fluorite oxides with 2 Sm on cation sites and 1 anion vacancy, in a cell of 32 formula units, stress-free", "what_changes": "the host", "about": "These values are gathered from the members' own records, and the series may have further members that aren't given here. A pair of members is compared in the methods that have both. The methods disagree on it if two put it in opposite orders, each by more than any stated margin, and it's otherwise too close to tell if one is within that margin. Signs are counted likewise. A percentage is null where the mean size is within the margin. Agreement between methods doesn't show that they're right.", "quantities": [{"quantity": "the polar phase's mean static permittivity", "methods_and_checks": ["DFT, for one domain at 0 K, from structures that the learned potential PET-MAD proposed. Each functional has its own relaxations. Against measurements, the static permittivity of stress-free cells in r²SCAN+rVV10 had errors of −31 to +145% (8 values) in HfO2 and its alloys and −11 to +27% (6 values) in ZrO2 and its alloys."], "members": [{"member": "HfO2", "r²SCAN+rVV10": 21.4, "r²SCAN": 22.1, "PBEsol": 22.7, "LDA": 21.5, "HSE06": 21.3}, {"member": "Hf0.5Zr0.5O2", "r²SCAN+rVV10": 23.3, "r²SCAN": 24.0, "PBEsol": 24.6, "LDA": 23.2, "HSE06": 23.1}, {"member": "ZrO2", "r²SCAN+rVV10": 25.7, "r²SCAN": 26.5, "PBEsol": 26.9, "LDA": 25.3, "HSE06": 25.5}], "agreement": {"margin": 0.3, "all methods": {"on_each_member's_sign": {"agree": 3, "disagree": 0}, "on_each_pair's_order": {"agree": 3, "disagree": 0}}, "r²SCAN against r²SCAN+rVV10": {"on_each_member's_sign": {"agree": 3, "disagree": 0}, "on_each_pair's_order": {"agree": 3, "disagree": 0}, "mean_difference": 0.733, "mean_absolute_difference_as_percent_of_the_mean_size": 3.1, "mean_absolute_difference_in_changes_between_members_as_percent_of_their_mean_size": 2.3}, "PBEsol against r²SCAN+rVV10": {"on_each_member's_sign": {"agree": 3, "disagree": 0}, "on_each_pair's_order": {"agree": 3, "disagree": 0}, "mean_difference": 1.27, "mean_absolute_difference_as_percent_of_the_mean_size": 5.4, "mean_absolute_difference_in_changes_between_members_as_percent_of_their_mean_size": 2.3}, "LDA against r²SCAN+rVV10": {"on_each_member's_sign": {"agree": 3, "disagree": 0}, "on_each_pair's_order": {"agree": 3, "disagree": 0}, "mean_difference": -0.133, "mean_absolute_difference_as_percent_of_the_mean_size": 0.9, "mean_absolute_difference_in_changes_between_members_as_percent_of_their_mean_size": 11.6}, "HSE06 against r²SCAN+rVV10": {"on_each_member's_sign": {"agree": 3, "disagree": 0}, "on_each_pair's_order": {"agree": 3, "disagree": 0}, "mean_difference": -0.167, "mean_absolute_difference_as_percent_of_the_mean_size": 0.7, "mean_absolute_difference_in_changes_between_members_as_percent_of_their_mean_size": 2.3}}}, {"quantity": "the polar phase's e33, in C/m²", "methods_and_checks": ["DFT, for one domain at 0 K, from structures that the learned potential PET-MAD proposed. Each functional has its own relaxations. Signs are for an axis along the polarisation, as counted from the fluorite structure. This quantity wasn't checked against measurements in HfO2 or ZrO2."], "members": [{"member": "HfO2", "r²SCAN+rVV10": -1.47, "r²SCAN": -1.34, "PBEsol": -1.38, "LDA": -1.53, "HSE06": -1.32}, {"member": "Hf0.5Zr0.5O2", "r²SCAN+rVV10": -1.57, "r²SCAN": -1.39, "PBEsol": -1.46, "LDA": -1.67, "HSE06": -1.32}, {"member": "ZrO2", "r²SCAN+rVV10": -1.69, "r²SCAN": -1.47, "PBEsol": -1.55, "LDA": -1.81, "HSE06": -1.36}], "agreement": {"margin": 0.015, "all methods": {"on_each_member's_sign": {"agree": 3, "disagree": 0}, "on_each_pair's_order": {"agree": 2, "disagree": 0, "too_close_to_tell": 1}}, "r²SCAN against r²SCAN+rVV10": {"on_each_member's_sign": {"agree": 3, "disagree": 0}, "on_each_pair's_order": {"agree": 3, "disagree": 0}, "mean_difference": 0.177, "mean_absolute_difference_as_percent_of_the_mean_size": 11.2, "mean_absolute_difference_in_changes_between_members_as_percent_of_their_mean_size": 40.9}, "PBEsol against r²SCAN+rVV10": {"on_each_member's_sign": {"agree": 3, "disagree": 0}, "on_each_pair's_order": {"agree": 3, "disagree": 0}, "mean_difference": 0.113, "mean_absolute_difference_as_percent_of_the_mean_size": 7.2, "mean_absolute_difference_in_changes_between_members_as_percent_of_their_mean_size": 22.7}, "LDA against r²SCAN+rVV10": {"on_each_member's_sign": {"agree": 3, "disagree": 0}, "on_each_pair's_order": {"agree": 3, "disagree": 0}, "mean_difference": -0.0933, "mean_absolute_difference_as_percent_of_the_mean_size": 5.9, "mean_absolute_difference_in_changes_between_members_as_percent_of_their_mean_size": 27.3}, "HSE06 against r²SCAN+rVV10": {"on_each_member's_sign": {"agree": 3, "disagree": 0}, "on_each_pair's_order": {"agree": 2, "disagree": 0, "too_close_to_tell": 1}, "mean_difference": 0.243, "mean_absolute_difference_as_percent_of_the_mean_size": 15.4, "mean_absolute_difference_in_changes_between_members_as_percent_of_their_mean_size": 81.8}}}, {"quantity": "the polar phase's d33 with its plane clamped, in pm/V", "methods_and_checks": ["DFT, for one domain at 0 K, from structures that the learned potential PET-MAD proposed. Each functional has its own relaxations. Signs are for an axis along the polarisation, as counted from the fluorite structure. This quantity wasn't checked against measurements in HfO2 or ZrO2."], "members": [{"member": "HfO2", "r²SCAN+rVV10": -3.89, "r²SCAN": -3.51, "PBEsol": -3.79, "LDA": -4.06, "HSE06": -3.41}, {"member": "Hf0.5Zr0.5O2", "r²SCAN+rVV10": -4.37, "r²SCAN": -3.8, "PBEsol": -4.15, "LDA": -4.62, "HSE06": -3.48}, {"member": "ZrO2", "r²SCAN+rVV10": -4.79, "r²SCAN": -4.09, "PBEsol": -4.49, "LDA": -5.09, "HSE06": -3.62}], "agreement": {"margin": 0.05, "all methods": {"on_each_member's_sign": {"agree": 3, "disagree": 0}, "on_each_pair's_order": {"agree": 3, "disagree": 0}}, "r²SCAN against r²SCAN+rVV10": {"on_each_member's_sign": {"agree": 3, "disagree": 0}, "on_each_pair's_order": {"agree": 3, "disagree": 0}, "mean_difference": 0.55, "mean_absolute_difference_as_percent_of_the_mean_size": 12.6, "mean_absolute_difference_in_changes_between_members_as_percent_of_their_mean_size": 35.6}, "PBEsol against r²SCAN+rVV10": {"on_each_member's_sign": {"agree": 3, "disagree": 0}, "on_each_pair's_order": {"agree": 3, "disagree": 0}, "mean_difference": 0.207, "mean_absolute_difference_as_percent_of_the_mean_size": 4.8, "mean_absolute_difference_in_changes_between_members_as_percent_of_their_mean_size": 22.2}, "LDA against r²SCAN+rVV10": {"on_each_member's_sign": {"agree": 3, "disagree": 0}, "on_each_pair's_order": {"agree": 3, "disagree": 0}, "mean_difference": -0.24, "mean_absolute_difference_as_percent_of_the_mean_size": 5.5, "mean_absolute_difference_in_changes_between_members_as_percent_of_their_mean_size": 14.4}, "HSE06 against r²SCAN+rVV10": {"on_each_member's_sign": {"agree": 3, "disagree": 0}, "on_each_pair's_order": {"agree": 3, "disagree": 0}, "mean_difference": 0.847, "mean_absolute_difference_as_percent_of_the_mean_size": 19.5, "mean_absolute_difference_in_changes_between_members_as_percent_of_their_mean_size": 76.7}}}, {"quantity": "the tetragonal phase's mean static permittivity", "methods_and_checks": ["DFT, for one domain at 0 K, from structures that the learned potential PET-MAD proposed. Each functional has its own relaxations. Against measurements, the static permittivity of stress-free cells in r²SCAN+rVV10 had errors of −31 to +145% (8 values) in HfO2 and its alloys and −11 to +27% (6 values) in ZrO2 and its alloys."], "members": [{"member": "HfO2", "note": "In every method the tetragonal cell has distorted with the cell's own period, and only 46 to 65% of the Hf and Zr that could have eight bonds keep them. That can halve its permittivity.", "r²SCAN+rVV10": 34.8, "r²SCAN": 35.4, "PBEsol": 35.9, "LDA": 38.4, "HSE06": 33.8}, {"member": "Hf0.5Zr0.5O2", "note": "In r²SCAN+rVV10, r²SCAN, PBEsol and HSE06 the tetragonal cell has distorted with the cell's own period, and only 50 to 57% of the Hf and Zr that could have eight bonds keep them. That can halve its permittivity. The other methods are in a less distorted form.", "r²SCAN+rVV10": 36.8, "r²SCAN": 38.2, "PBEsol": 38.6, "LDA": 43.1, "HSE06": 35.4}, {"member": "ZrO2", "r²SCAN+rVV10": 42.1, "r²SCAN": 48.6, "PBEsol": 44.1, "LDA": 36.0, "HSE06": 45.3}], "agreement": {"margin": 0.4, "all methods": {"on_each_member's_sign": {"agree": 3, "disagree": 0}, "on_each_pair's_order": {"agree": 1, "disagree": 2}}, "r²SCAN against r²SCAN+rVV10": {"on_each_member's_sign": {"agree": 3, "disagree": 0}, "on_each_pair's_order": {"agree": 3, "disagree": 0}, "mean_difference": 2.83, "mean_absolute_difference_as_percent_of_the_mean_size": 7.5, "mean_absolute_difference_in_changes_between_members_as_percent_of_their_mean_size": 80.8}, "PBEsol against r²SCAN+rVV10": {"on_each_member's_sign": {"agree": 3, "disagree": 0}, "on_each_pair's_order": {"agree": 3, "disagree": 0}, "mean_difference": 1.63, "mean_absolute_difference_as_percent_of_the_mean_size": 4.3, "mean_absolute_difference_in_changes_between_members_as_percent_of_their_mean_size": 12.3}, "LDA against r²SCAN+rVV10": {"on_each_member's_sign": {"agree": 3, "disagree": 0}, "on_each_pair's_order": {"agree": 1, "disagree": 2}, "mean_difference": 1.27, "mean_absolute_difference_as_percent_of_the_mean_size": 14.1, "mean_absolute_difference_in_changes_between_members_as_percent_of_their_mean_size": 169.9}, "HSE06 against r²SCAN+rVV10": {"on_each_member's_sign": {"agree": 3, "disagree": 0}, "on_each_pair's_order": {"agree": 3, "disagree": 0}, "mean_difference": 0.267, "mean_absolute_difference_as_percent_of_the_mean_size": 4.9, "mean_absolute_difference_in_changes_between_members_as_percent_of_their_mean_size": 63.0}}}, {"quantity": "the monoclinic phase's mean static permittivity", "methods_and_checks": ["DFT, for one domain at 0 K, from structures that the learned potential PET-MAD proposed. Each functional has its own relaxations. Against measurements, the static permittivity of stress-free cells in r²SCAN+rVV10 had errors of −31 to +145% (8 values) in HfO2 and its alloys and −11 to +27% (6 values) in ZrO2 and its alloys."], "members": [{"member": "HfO2", "r²SCAN+rVV10": 17.3, "r²SCAN": 17.7, "PBEsol": 18.2, "LDA": 17.3, "HSE06": 17.0}, {"member": "Hf0.5Zr0.5O2", "r²SCAN+rVV10": 18.4, "r²SCAN": 18.8, "PBEsol": 19.3, "LDA": 18.3, "HSE06": 18.1}, {"member": "ZrO2", "r²SCAN+rVV10": 19.6, "r²SCAN": 20.0, "PBEsol": 20.4, "LDA": 19.2, "HSE06": 19.3}], "agreement": {"margin": 0.2, "all methods": {"on_each_member's_sign": {"agree": 3, "disagree": 0}, "on_each_pair's_order": {"agree": 3, "disagree": 0}}, "r²SCAN against r²SCAN+rVV10": {"on_each_member's_sign": {"agree": 3, "disagree": 0}, "on_each_pair's_order": {"agree": 3, "disagree": 0}, "mean_difference": 0.4, "mean_absolute_difference_as_percent_of_the_mean_size": 2.2, "mean_absolute_difference_in_changes_between_members_as_percent_of_their_mean_size": 0.0}, "PBEsol against r²SCAN+rVV10": {"on_each_member's_sign": {"agree": 3, "disagree": 0}, "on_each_pair's_order": {"agree": 3, "disagree": 0}, "mean_difference": 0.867, "mean_absolute_difference_as_percent_of_the_mean_size": 4.7, "mean_absolute_difference_in_changes_between_members_as_percent_of_their_mean_size": 4.3}, "LDA against r²SCAN+rVV10": {"on_each_member's_sign": {"agree": 3, "disagree": 0}, "on_each_pair's_order": {"agree": 3, "disagree": 0}, "mean_difference": -0.167, "mean_absolute_difference_as_percent_of_the_mean_size": 0.9, "mean_absolute_difference_in_changes_between_members_as_percent_of_their_mean_size": 17.4}, "HSE06 against r²SCAN+rVV10": {"on_each_member's_sign": {"agree": 3, "disagree": 0}, "on_each_pair's_order": {"agree": 3, "disagree": 0}, "mean_difference": -0.3, "mean_absolute_difference_as_percent_of_the_mean_size": 1.6, "mean_absolute_difference_in_changes_between_members_as_percent_of_their_mean_size": 0.0}}}]}